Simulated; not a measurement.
{"material": "amorphous Sb₂₂Ge₂₀Se₄₃S₁₅", "family": "selector and phase-change alloys", "design": {"base": "Se", "second": "Ge", "second_percent": 20, "third": "S", "third_percent": 15, "fourth": "Sb", "fourth_percent": 22}, "nominal_atomic_percent": {"Ge": 20.0, "S": 15.0, "Sb": 22.0, "Se": 43.0}, "method": "One cell of this glass, which learned potentials quenched from the melt and DFT then relaxed. One cell's values scatter about the glass's. The melts were cooled under a load, which was chosen to bring six trial glasses near their measured densities. So fast a quench leaves more disorder than a real glass has, and the composition may really crystallise or unmix. VASP then calculated the cells in r²SCAN+rVV10 at one k-point, without spin. A cell counts as relaxed if no force is over 0.15 eV/Å. A learned potential proposes how the ions follow a strain or a field, and directions in which it slides are pinned. That can leave one cell's modulus a fifth too high. The moduli are Voigt's averages, an upper bound. Neighbours are counted within 0.4 Å of the sum of their covalent radii but not across four-membered rings, and their means are over the atoms. The mean bond length averages each kind of bond's median. The formation energy is from the elements' crystals and molecules, whose runs had their own cutoff and k-meshes, with no correction. The electrons' responses are plain r²SCAN's. The spectrum is of independent electrons on a finer mesh, with the empty bands raised by HSE06's shift. Tauc's line is fitted where α is 100,000 to 400,000 per cm. The index is at 1550 nm, from that spectrum alone. The index leaves out the defects' absorption, below the Tauc gap or under 0.25 eV in r²SCAN. A nearly gapless cell's index can be a fifth from the others'.", "check_against_measurements": {"summary": "Against measurements on chalcogenide films and glasses, this method's mean error, and its root-mean-square error in a change, were: density 3% low and 4% (32 cases, and 1 with no value); Young's modulus 14% low and 20% (32 cases); index 7% high and 11% (18 cases); dielectric constant κ 4% high and 24% (8 cases, and 2 with no value); Tauc gap 22% low and 29% (27 cases). Over amorphous materials of all sorts, they were 1% high and 2% for 50 bond lengths, and 1% high and 13% for 53 coordination numbers. Between like materials the Tauc gap did no better than predicting no change. There were too few cases to judge dielectric constant κ. No formation energy or thermal conductivity was compared.", "properties": {"density": {"bar": "met", "least_change_taken_as_resolved": "10%"}, "Young's modulus": {"bar": "missed, with an error in a change of 20%, against a bar of 13% and 44% for predicting no change", "least_change_taken_as_resolved": "22%"}, "refractive index": {"bar": "missed, with an error in a change of 11%, against a bar of 3.5% and 22% for predicting no change", "least_change_taken_as_resolved": "13%"}, "mean bond length": {"bar": "missed, with an error in a change of 2.7% among films, against a bar of 2% and 22% for predicting no change", "least_change_taken_as_resolved": "4%"}, "mean coordination number": {"bar": "missed, with an error in a change of 13% (15% among films), against a bar of 10% and 69% for predicting no change", "least_change_taken_as_resolved": "17%"}}, "failed": {"Tauc gap, between like materials": "an error in a change of 29%, against a bar of 9% and 24% for predicting no change"}}, "atoms_in_the_cell": {"Ge": 20, "S": 15, "Sb": 22, "Se": 43}, "density_g_per_cm3": 4.531, "youngs_modulus_gpa": 17.012, "mean_coordination": 2.64, "mean_bond_length_angstrom": 2.493, "formation_energy_ev_per_atom": -0.177, "bulk_modulus_gpa": 14.814, "shear_modulus_gpa": 6.5, "failures": [], "structure_from_the_learned_potential": {"cubic_cell_side_angstrom": 14.322, "positions_angstrom": {"Ge": [[9.699, 11.424, 3.445], [10.229, 9.556, 5.912], [7.896, 10.283, 11.582], [7.28, 5.96, 12.294], [14.079, 3.321, 10.98], [7.974, 6.837, 5.762], [3.857, 7.24, 3.651], [9.738, 14.087, 0.358], [13.685, 0.591, 8.665], [7.099, 11.842, 1.084], [2.418, 1.15, 2.21], [3.981, 12.971, 4.045], [2.437, 1.193, 9.876], [7.079, 5.265, 2.826], [14.157, 3.156, 4.254], [13.202, 5.543, 10.11], [1.009, 5.772, 6.526], [8.002, 3.354, 7.232], [5.729, 7.729, 10.497], [9.465, 4.525, 0.345]], "S": [[9.146, 11.911, 0.143], [5.775, 3.775, 3.867], [6.971, 3.757, 11.997], [5.315, 7.029, 12.569], [9.424, 1.158, 12.98], [1.803, 11.382, 13.104], [11.402, 6.338, 11.141], [11.909, 13.869, 0.863], [9.517, 2.596, 5.77], [6.327, 1.85, 7.107], [4.138, 6.862, 9.25], [5.906, 5.369, 0.924], [1.531, 3.22, 9.6], [1.658, 3.942, 5.173], [7.78, 6.84, 10.299]], "Sb": [[0.318, 13.319, 12.626], [10.878, 12.832, 10.326], [1.671, 9.838, 5.351], [13.435, 5.536, 0.91], [3.14, 3.425, 12.782], [4.035, 4.595, 2.365], [5.131, 12.34, 12.841], [13.339, 9.945, 0.874], [11.556, 8.76, 11.77], [4.56, 13.052, 8.611], [4.513, 8.368, 7.341], [0.172, 13.219, 3.469], [6.73, 0.371, 9.656], [7.688, 2.616, 14.061], [7.595, 0.018, 5.95], [11.131, 2.377, 7.671], [13.844, 7.274, 4.59], [11.13, 13.743, 3.192], [13.74, 9.58, 10.072], [1.866, 9.374, 11.572], [1.739, 9.083, 1.055], [10.557, 6.666, 7.942]], "Se": [[0.355, 2.304, 2.059], [3.996, 2.223, 0.667], [11.708, 3.879, 14.207], [9.329, 4.635, 2.719], [12.551, 4.806, 7.807], [11.985, 7.674, 0.945], [3.234, 0.815, 7.739], [3.456, 6.417, 5.924], [1.798, 12.494, 5.463], [9.226, 3.422, 9.224], [12.469, 1.607, 10.677], [3.931, 9.67, 4.111], [12.58, 11.849, 12.118], [13.347, 10.886, 3.371], [12.35, 12.895, 8.261], [8.602, 13.646, 8.222], [5.852, 10.227, 14.188], [8.884, 6.694, 13.85], [12.751, 5.024, 3.524], [1.093, 13.516, 10.104], [1.456, 7.059, 2.749], [10.094, 11.895, 5.832], [2.438, 9.857, 7.823], [5.828, 13.778, 0.612], [6.669, 5.299, 6.986], [7.261, 11.431, 3.379], [0.482, 7.165, 9.536], [3.951, 1.188, 11.69], [0.612, 2.985, 13.182], [1.239, 7.549, 13.325], [2.007, 13.192, 1.578], [6.914, 7.457, 3.737], [10.158, 6.025, 5.462], [10.285, 9.068, 3.612], [3.546, 1.115, 4.254], [8.228, 8.816, 7.054], [5.569, 12.617, 6.221], [12.867, 1.593, 5.344], [12.083, 8.697, 7.176], [5.9, 10.026, 10.079], [8.936, 0.664, 2.397], [7.447, 12.803, 11.606], [10.027, 10.307, 9.973]]}}, "structure_relaxed_by_dft": {"cubic_cell_side_angstrom": 14.318, "positions_angstrom": {"Ge": [[9.685, 11.375, 3.568], [10.234, 9.369, 5.949], [7.977, 9.928, 11.475], [7.252, 5.892, 12.198], [14.207, 3.232, 10.776], [7.966, 6.656, 5.782], [3.743, 7.898, 3.36], [9.6, 14.091, 0.459], [13.474, 0.942, 9.086], [7.051, 11.791, 1.196], [2.516, 1.262, 2.142], [3.688, 12.693, 4.085], [2.658, 1.329, 10.014], [7.373, 5.242, 2.662], [14.156, 3.184, 4.252], [13.511, 5.669, 10.154], [1.156, 6.014, 6.497], [8.085, 3.245, 7.232], [5.622, 7.611, 10.357], [9.626, 4.582, 0.167]], "S": [[9.128, 11.87, 0.313], [6.646, 3.359, 3.662], [6.995, 3.674, 11.999], [5.244, 6.905, 12.451], [9.194, 1.059, 13.046], [1.652, 11.48, 13.146], [11.524, 6.382, 10.925], [11.801, 13.95, 0.957], [9.595, 2.422, 5.783], [6.436, 1.676, 7.358], [4.063, 6.812, 9.017], [6.034, 5.24, 0.92], [2.16, 3.511, 9.92], [1.52, 3.93, 5.442], [7.662, 6.69, 10.14]], "Sb": [[0.166, 13.453, 12.715], [10.915, 13.259, 10.386], [0.747, 10.089, 5.675], [13.506, 5.428, 0.962], [3.173, 3.609, 12.547], [4.43, 3.944, 2.877], [5.165, 12.114, 12.853], [13.319, 9.845, 0.854], [11.561, 8.792, 11.653], [4.382, 12.884, 8.718], [4.409, 8.5, 7.244], [0.124, 13.425, 3.277], [6.739, 0.019, 9.843], [7.651, 2.775, 14.193], [7.492, 14.081, 6.139], [11.392, 2.428, 7.535], [13.946, 7.563, 4.754], [11.027, 13.786, 3.281], [13.638, 9.82, 9.947], [1.754, 9.569, 11.468], [1.732, 8.979, 0.881], [10.578, 6.403, 8.047]], "Se": [[0.38, 2.26, 2.066], [4.032, 2.441, 0.685], [11.815, 3.935, 13.899], [9.691, 4.919, 2.509], [12.728, 4.86, 7.688], [12.022, 7.597, 1.084], [3.266, 0.776, 7.851], [3.502, 6.696, 5.565], [1.647, 13.357, 5.35], [9.422, 3.644, 9.114], [12.095, 1.22, 11.105], [2.788, 10.182, 4.02], [12.522, 11.909, 12.025], [13.365, 10.953, 3.298], [12.293, 13.213, 8.245], [8.386, 13.048, 8.315], [5.856, 10.096, 0.036], [8.975, 6.701, 13.575], [12.691, 4.846, 3.415], [1.072, 13.814, 10.237], [1.463, 7.013, 2.653], [10.158, 11.73, 5.96], [2.363, 9.956, 7.811], [5.777, 13.685, 0.564], [6.582, 5.052, 6.851], [7.228, 11.383, 3.498], [0.512, 7.463, 9.337], [4.087, 1.195, 11.877], [0.747, 2.986, 13.099], [1.024, 7.605, 13.078], [2.164, 13.297, 1.552], [6.919, 7.294, 3.772], [10.14, 5.853, 5.495], [10.277, 9.02, 3.617], [3.773, 1.557, 4.073], [8.217, 8.64, 7.081], [5.342, 12.459, 6.35], [12.923, 1.501, 5.339], [12.153, 8.513, 7.116], [5.873, 9.928, 10.054], [8.825, 0.684, 2.511], [7.53, 12.486, 11.708], [9.984, 10.01, 9.939]]}}, "run_times": ["melt and quench on a learned NEP in LAMMPS, and an anneal on PET-MAD-S 1.6, 6 runs (100 atoms): 791 to 1,068 s each on 4 vCPUs (AMD EPYC, Intel Xeon).", "r²SCAN+rVV10 relaxation in VASP, 6 runs (100 atoms): 1,193 to 2,585 s each on 16 vCPUs (AMD EPYC, Intel Xeon).", "r²SCAN response to a field in VASP, 4 runs (100 atoms): 2,401 to 3,503 s each on 16 vCPUs (AMD EPYC, Intel Xeon).", "r²SCAN+rVV10 force constants in VASP, 4 runs (100 atoms): 684 to 1,154 s each on 16 vCPUs (AMD EPYC, Intel Xeon).", "r²SCAN+rVV10 elastic constants in VASP, 6 runs (100 atoms): 849 to 2,577 s each on 16 vCPUs (AMD EPYC).", "HSE06 levels in VASP, 4 runs (100 atoms): 233 to 244 s each on 16 vCPUs (AMD EPYC, Intel Xeon).", "r²SCAN optical spectrum in VASP, 4 runs (100 atoms): 527 to 1,073 s each on 16 vCPUs (AMD EPYC, Intel Xeon)."]}